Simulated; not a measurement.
{"material": "Pt(001) on PtSi(011) (MnP structure)", "family": "metal films on ceramics with which they would react", "design": {"metal": "Pt(001)", "substrate": "PtSi(011)"}, "interface": "Pt(001) on PtSi(011) (MnP structure)", "metal_structure": "fcc", "model": "A clean film on a clean face, at 0 K. It is strained to a common cell with at least six of its atoms to a layer, and never to a smaller one or a multiple of that, even where the two lattices match, so it usually meets the face at many different sites. The work of adhesion is the work to part them, or twice the metal's surface energy if that is less. The contact angle follows from it by the Young–Dupré equation.", "method": "r²SCAN+rVV10 with PAW at 450 eV, in the DFT code. The learned potential PET-MAD searched for the face's reconstruction and the film's placing, and DFT relaxed the lowest that it found, with the ceramic's lower half held and the film's outer layers rigid. There is no dipole correction. Each material's crystal and surface energy, and an insulator's band edges, were calculated once beforehand, and aren't among this design's timed runs.", "check_against_measurements": {"summary": "This method failed its check. On 45 pairs that would react, changes in the work of adhesion were 1.3 J/m² from those of liquid drops, mostly read at second hand, where 0.45 was allowed and predicting none gives 0.94. Under half of the large changes had the right sign. The drops' works were divided by 0.78, for temperature. A real drop lies on the products of its reaction, while this film lies on the unreacted crystal. The angle was not scored, and the height and any barrier are unchecked.", "properties": {}}, "work_of_adhesion_J_per_m2": 4.05, "work_to_part_J_per_m2": 4.05, "work_to_part_before_sides_relax_J_per_m2": 4.44, "work_to_part_by_PET_MAD_J_per_m2": 3.3, "given_back_as_sides_relax_J_per_m2": {"film": 0.19, "ceramic": 0.2}, "contact_angle_degrees": 52, "metal_surface_energy_J_per_m2": 2.5, "ceramic_surface_energy_mean_of_both_faces_J_per_m2": 1.5, "first_layer_above_highest_ceramic_atom_angstrom": 1.37, "first_layer_to_nearest_ceramic_atom": {"Pt–Si": {"least_angstrom": 2.25, "mean_angstrom": 2.38, "film_atoms": 10, "film_atoms_near_the_least": 10, "near_means_within_angstrom": 0.35}, "Pt–Pt": {"least_angstrom": 2.76, "mean_angstrom": 2.93, "film_atoms": 10, "film_atoms_near_the_least": 9, "near_means_within_angstrom": 0.35}}, "in_the_top_angstrom_of_a_cell_of_the_bare_face": "2 Si and 2 Pt", "area_angstrom2": 77.8, "film_principal_strains": [0.0091, 0.0], "angle_as_laid_between_film_shortest_in_plane_bond_and_face_shortest_repeat_degrees": 0.0, "k_mesh": [5, 2, 1], "crystals": ["PtSi is indexed in Pnma, with a = 5.602 Å, b = 3.598 Å, c = 5.934 Å, as DFT relaxed it. It started from the Crystallography Open Database's entry 2106969, which PET-MAD relaxed first."], "structure_relaxed_by_PET_MAD": {"cell_angstrom": [[5.602, 0.0, 0.0], [0.0, 13.88, 0.0], [0.0, 0.0, 26.767]], "elements": ["Si", "Si", "Si", "Si", "Pt", "Pt", "Pt", "Pt", "Pt", "Pt", "Pt", "Pt", "Si", "Si", "Si", "Si", "Si", "Si", "Si", "Si", "Pt", "Pt", "Pt", "Pt", "Pt", "Pt", "Pt", "Pt", "Si", "Si", "Si", "Si", "Si", "Si", "Si", "Si", "Pt", "Pt", "Pt", "Pt", "Pt", "Pt", "Pt", "Pt", "Si", "Si", "Si", "Si", "Pt", "Pt", "Pt", "Pt", "Pt", "Pt", "Pt", "Pt", "Pt", "Pt", "Pt", "Pt", "Pt", "Pt", "Pt", "Pt", "Pt", "Pt", "Pt", "Pt", "Pt", "Pt", "Pt", "Pt", "Pt", "Pt", "Pt", "Pt", "Pt", "Pt", "Pt", "Pt", "Pt", "Pt", "Pt", "Pt", "Pt", "Pt", "Pt", "Pt"], "positions_angstrom": [[1.821, 2.981, 5.501], [1.821, 9.921, 5.501], [0.982, 6.449, 5.5], [0.982, 13.389, 5.5], [2.788, 5.042, 6.463], [2.788, 11.982, 6.463], [0.016, 1.569, 6.464], [0.016, 8.509, 6.464], [0.04, 4.416, 6.581], [0.04, 11.356, 6.581], [2.764, 0.948, 6.579], [2.764, 7.888, 6.579], [3.812, 2.991, 7.358], [3.812, 9.931, 7.358], [4.593, 6.46, 7.358], [4.593, 13.4, 7.358], [1.74, 4.65, 8.529], [1.74, 11.59, 8.529], [1.061, 1.18, 8.53], [1.061, 8.12, 8.53], [2.769, 6.689, 9.333], [2.769, 13.629, 9.333], [0.032, 3.218, 9.333], [0.032, 10.158, 9.333], [5.574, 6.137, 9.603], [5.555, 13.058, 9.615], [2.844, 2.65, 9.615], [2.832, 9.598, 9.646], [3.842, 4.712, 10.455], [3.812, 11.644, 10.556], [4.596, 1.232, 10.516], [4.527, 8.162, 10.528], [1.849, 6.455, 11.664], [1.79, 13.366, 11.619], [1.014, 2.92, 11.634], [0.988, 9.88, 11.657], [2.899, 1.541, 12.338], [2.742, 8.498, 12.506], [5.626, 4.992, 12.27], [5.525, 11.908, 12.402], [5.688, 0.918, 12.602], [5.544, 7.866, 12.602], [2.829, 4.413, 12.512], [2.732, 11.436, 12.683], [4.18, 6.065, 13.937], [3.864, 13.539, 13.632], [4.292, 3.01, 13.942], [4.518, 9.909, 13.529], [2.795, 15.512, 15.204], [2.635, 12.758, 15.37], [2.803, 10.027, 15.217], [2.714, 7.315, 15.208], [2.848, 18.357, 15.304], [5.694, 15.599, 15.304], [5.538, 12.843, 15.192], [5.696, 10.065, 15.451], [5.628, 7.305, 15.347], [5.744, 18.402, 15.111], [4.232, 16.971, 17.338], [4.203, 14.199, 17.328], [4.199, 11.439, 17.326], [4.199, 8.651, 17.341], [4.219, 5.872, 17.339], [1.424, 16.985, 17.305], [1.393, 14.21, 17.331], [1.405, 11.432, 17.369], [1.443, 8.642, 17.35], [1.419, 5.869, 17.311], [2.816, 15.587, 19.304], [2.816, 12.811, 19.304], [2.816, 10.035, 19.304], [2.816, 7.259, 19.304], [2.816, 18.363, 19.304], [5.617, 15.587, 19.304], [5.617, 12.811, 19.304], [5.617, 10.035, 19.304], [5.617, 7.259, 19.304], [5.617, 18.363, 19.304], [4.217, 16.975, 21.267], [4.217, 14.199, 21.267], [4.217, 11.423, 21.267], [4.217, 8.647, 21.267], [4.217, 5.871, 21.267], [1.416, 16.975, 21.267], [1.416, 14.199, 21.267], [1.416, 11.423, 21.267], [1.416, 8.647, 21.267], [1.416, 5.871, 21.267]]}, "structure_relaxed_by_DFT": {"cell_angstrom": [[5.602, 0.0, 0.0], [0.0, 13.88, 0.0], [0.0, 0.0, 26.767]], "elements": ["Si", "Si", "Si", "Si", "Pt", "Pt", "Pt", "Pt", "Pt", "Pt", "Pt", "Pt", "Si", "Si", "Si", "Si", "Si", "Si", "Si", "Si", "Pt", "Pt", "Pt", "Pt", "Pt", "Pt", "Pt", "Pt", "Si", "Si", "Si", "Si", "Si", "Si", "Si", "Si", "Pt", "Pt", "Pt", "Pt", "Pt", "Pt", "Pt", "Pt", "Si", "Si", "Si", "Si", "Pt", "Pt", "Pt", "Pt", "Pt", "Pt", "Pt", "Pt", "Pt", "Pt", "Pt", "Pt", "Pt", "Pt", "Pt", "Pt", "Pt", "Pt", "Pt", "Pt", "Pt", "Pt", "Pt", "Pt", "Pt", "Pt", "Pt", "Pt", "Pt", "Pt", "Pt", "Pt", "Pt", "Pt", "Pt", "Pt", "Pt", "Pt", "Pt", "Pt"], "positions_angstrom": [[1.821, 2.981, 5.501], [1.821, 9.921, 5.501], [0.982, 6.449, 5.5], [0.982, 13.389, 5.5], [2.788, 5.042, 6.463], [2.788, 11.982, 6.463], [0.016, 1.569, 6.464], [0.016, 8.509, 6.464], [0.04, 4.416, 6.581], [0.04, 11.356, 6.581], [2.764, 0.948, 6.579], [2.764, 7.888, 6.579], [3.812, 2.991, 7.358], [3.812, 9.931, 7.358], [4.593, 6.46, 7.358], [4.593, 13.4, 7.358], [1.74, 4.65, 8.529], [1.74, 11.59, 8.529], [1.061, 1.18, 8.53], [1.061, 8.12, 8.53], [2.769, 6.689, 9.333], [2.769, 13.629, 9.333], [0.032, 3.218, 9.333], [0.032, 10.158, 9.333], [5.569, 6.123, 9.587], [5.553, 13.05, 9.592], [2.848, 2.634, 9.585], [2.837, 9.583, 9.629], [3.837, 4.702, 10.411], [3.831, 11.631, 10.515], [4.591, 1.229, 10.477], [4.523, 8.148, 10.493], [1.842, 6.456, 11.654], [1.819, 13.367, 11.608], [1.003, 2.921, 11.618], [0.963, 9.887, 11.642], [2.9, 1.55, 12.334], [2.729, 8.506, 12.481], [5.613, 4.99, 12.257], [5.543, 11.949, 12.397], [5.697, 0.909, 12.534], [5.532, 7.854, 12.549], [2.809, 4.398, 12.451], [2.744, 11.398, 12.608], [4.161, 6.094, 13.833], [3.903, 13.5, 13.531], [4.339, 3.017, 13.816], [4.534, 9.905, 13.438], [2.83, 15.541, 15.147], [2.717, 12.783, 15.314], [2.776, 10.042, 15.14], [2.724, 7.328, 15.133], [2.842, 18.369, 15.211], [5.706, 15.604, 15.222], [5.607, 12.84, 15.141], [5.669, 10.053, 15.379], [5.634, 7.314, 15.268], [5.71, 18.418, 15.075], [4.241, 16.98, 17.227], [4.224, 14.205, 17.228], [4.2, 11.437, 17.239], [4.192, 8.654, 17.244], [4.217, 5.878, 17.233], [1.435, 16.995, 17.209], [1.407, 14.228, 17.236], [1.405, 11.441, 17.248], [1.446, 8.634, 17.248], [1.419, 5.862, 17.216], [2.817, 15.592, 19.166], [2.817, 12.816, 19.166], [2.817, 10.04, 19.166], [2.817, 7.264, 19.166], [2.817, 18.368, 19.166], [5.618, 15.592, 19.166], [5.618, 12.816, 19.166], [5.618, 10.04, 19.166], [5.618, 7.264, 19.166], [5.618, 18.368, 19.166], [4.218, 16.98, 21.129], [4.218, 14.204, 21.129], [4.218, 11.428, 21.129], [4.218, 8.652, 21.129], [4.218, 5.876, 21.129], [1.416, 16.98, 21.129], [1.416, 14.204, 21.129], [1.416, 11.428, 21.129], [1.416, 8.652, 21.129], [1.416, 5.876, 21.129]]}, "notes_on_the_results": {"warnings": ["The ceramic's top, from which the height is taken, is at its highest Si, and 0.34 Å above the bare face's. Of the atoms in its outer 1 Å, 2 of 4 Si have risen by 0.33 to 0.34 Å. The rest have kept their heights within 0.1 Å.", "The ceramic itself would cleave for less than the work of adhesion, at 3.01 J/m².", "By PET-MAD's energies of known phases, these two would react, by 0.29 eV an atom. This is their contact before any new phase has grown."]}, "run_times": ["search of a film's placings with PET-MAD (88 atoms): 101 s on 16 vCPUs (AMD EPYC).", "r²SCAN+rVV10 relaxation of a slab, 5 runs (40 to 88 atoms): 55 to 189 s each on 16 vCPUs (AMD EPYC)."]}